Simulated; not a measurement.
{"formula": "CeCuPb", "space_group": "P6_3/mmc", "property": "surface energy and work function", "of": {"face": "(0 0 0 1)", "termination": "half a plane of Ce, with CuPb at 2.05 Å beneath it as cut"}, "method": {"name": "r²SCAN on a slab", "program": "dft"}, "notes": ["The cut leaves half of one plane on each side, and a face that ends in a whole plane can have very different values.", "The cut breaks 16.3 Ce–Cu (3.36 Å) and 16.3 Ce–Pb (3.36 Å) bonds per nm², for the two new faces together.", "The slab is bare and stoichiometric. A learned potential (PET-OMat) chose its cut and starting positions, from which r²SCAN relaxed it, with its middle held.", "The values leave out spin–orbit coupling.", "The remaining notes are on the crystal's structure and ground state.", "r²SCAN leaves the 4f electron of trivalent Ce at the Fermi level, which can make an insulator a metal. A partly filled 4f shell has several states in r²SCAN, and a calculation can end in one that is up to 0.1 eV per atom above the lowest.", "r²SCAN can give a metal moments that are too large, or that the real one lacks, and can choose the wrong order."], "caution": "Some of these results are doubtful; see the notes after them.", "values": {"surface_energy_J_per_m2": null, "work_function_eV": null}, "structure": {"cell": {"a": 4.617, "c": 8.194}, "sites": [["Ce", "2a", 0, 0, 0], ["Cu", "2c", "1/3", "2/3", 0.25], ["Pb", "2d", "1/3", "2/3", 0.75]], "relaxed_in": "r²SCAN", "starting_structure": "a calculated one from the Open Quantum Materials Database", "slab": {"atoms": 24, "thickness_A": 16.4, "surface_cell": {"a": 4.62, "b": 8.0, "gamma": 90.0}}}, "ground_state": {"method": "r²SCAN", "program": "dft", "energy_above_hull_meV_per_atom": 45, "magnetic_order": "antiferromagnetic", "kind_of_order_is_decided_in_this_method": false}, "notes_on_the_results": {"notes": ["The slab, or the cell that it's set against, may not have kept the crystal's state of spins and orbitals. So its figures are unreliable, and none is given as a value.", "The remaining notes are on the crystal's structure and ground state.", "The crystal lies 45 meV per atom above another structure of this formula, one from OQMD in space group F-43m.", "The magnetic order is undecided, since the lowest states are too close to rank with confidence.", "Spin–orbit coupling takes the ground state's density of states at the Fermi level from 0.13 to 0.15 per eV per atom."], "on_the_method": {"known_error": "None applies, since it gives no value."}}, "run_times": {"this_property": ["The learned potential PET-OMat, first guess at the structure, which DFT may not use (12 atoms): 10 s on 4 vCPUs (AMD EPYC).", "The learned potential PET-OMat, screening and relaxations of candidate slabs, 4 runs (at most 96 atoms): from 66 s (1 face) to 7.3 min (13 faces) on 16 vCPUs (AMD EPYC), summing to 11 min.", "r²SCAN relaxation in a fixed cell, with its SCF unconverged, 3 runs (24 atoms, spin-polarised, cell with vacuum): from 16 min (32 k-points) to 29 min (40 k-points) on 16 vCPUs, summing to 63 min.", "r²SCAN relaxation in a fixed cell, 3 runs (24 atoms, spin-polarised, cell with vacuum): from 75 min (32 k-points, 5 steps) to 1.9 h (40 k-points, 8 steps) on 32 vCPUs, summing to 5.0 h.", "r²SCAN single point, with its SCF unconverged, 3 runs (24 atoms, spin-polarised, cell with vacuum): from 35 min (60 k-points) to 46 min (84 k-points) on 16 vCPUs (Intel Xeon), summing to 2.1 h.", "r²SCAN single point, 3 runs (24 atoms, spin-polarised, cell with vacuum): from 40 min to 2.3 h (both of those: 84 k-points) on 32 vCPUs (Intel Xeon), summing to 4.0 h.", "r²SCAN single point, 3 runs (12 atoms, spin-polarised): from 3.6 min (720 k-points) to 4.4 min (756 k-points) on 16 vCPUs, summing to 12 min.", "Together these used 344 vCPU-hours.", "These runs were for 3 cuts of its faces together."]}}